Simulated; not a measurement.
{"formula": "NiCu6Au12", "space_group": "R-3", "property": "electric field gradients and quadrupole couplings", "method": {"name": "r²SCAN", "program": "dft", "known_error": "In our tests on 74 crystals, none a known magnet or with a U, 83 quadrupole couplings lay typically 10% from the measured ones, but small ones can be far off, and in four salts with nearly degenerate d orbitals Fe's Mössbauer splittings were mostly 1.6 to 3 times too large."}, "notes": ["The gradients are for atoms at rest. Vzz is the tensor's principal value of largest size. A coupling is the size of eQVzz/h, for the isotope's tabulated quadrupole moment Q (Stone, IAEA, INDC(NDS)-0833, 2021). A site's number counts its element's sites in the structure's order. The gradients are calculated with harder PAW data than usual, which can change the gradients at elements other than Au by about a tenth.", "Spin–orbit coupling is left out, which can move the gradients at and beside Au. In our tests it moved some heavy elements' by next to nothing, and Bi's in Bi₂Se₃ by over half."], "caution": "Some of these results are doubtful; see the notes after them.", "values": {"sites": {"Ni": {"Vzz_1e21_V_per_m2": null}, "Cu": {"Vzz_1e21_V_per_m2": 0.58, "asymmetry": 0.81, "isotope": "63Cu", "quadrupole_coupling_size_MHz": 3.1, "highest_NQR_line_MHz": 1.71}}}, "structure": {"cell": {"a": 12.134, "c": 6.878}, "sites": [["Ni", "3a", 0, 0, 0], ["Cu", "18f", 0.0339, 0.2825, 0.3332], ["Au", "18f", 0.0093, 0.14, 0.6657], ["Au", "18f", 0.0675, 0.5597, 0.6711]], "relaxed_in": "r²SCAN", "starting_structure": "a calculated one from the Alexandria database"}, "ground_state": {"method": "r²SCAN", "program": "dft", "energy_above_hull_meV_per_atom": 46, "magnetic_order": "antiferromagnetic", "kind_of_order_is_decided_in_this_method": false}, "notes_on_the_results": {"notes": ["In 10²¹ V/m², Vzz comes out as −0.94 (asymmetry 0.36) at Ni. That isn't given as a value, since it changes much with the k-points.", "At Au1, a coarser mesh of k-points changes the gradient by 9%.", "At Au2, a coarser mesh of k-points changes the gradient by 9%.", "By Löwdin's projections, Au1's d orbitals hold 9.75 electrons, and dxy + dx²−y² − (dxz + dyz)/2 − dz² is +0.01, with z along the axis of Vzz; Au2's d orbitals hold 9.76 electrons, and dxy + dx²−y² − (dxz + dyz)/2 − dz² is −0.01, with z along the axis of Vzz. These counts move charge from anions to cations, so they compare only between sites with like neighbours, and to about 0.03 electron. A positive imbalance makes Vzz more positive, but uneven p orbitals, which aren't counted, often outweigh it.", "At Cu, a coarser mesh of k-points may change the gradient by up to a quarter, or by 0.04 × 10²¹ V/m² where it is small.", "The gradients are those of the magnetic state, whose order, uneven filling of the orbitals or slight distortion can give a site a gradient or an asymmetry that the structure's symmetry forbids. Where it makes a site's atoms differ, the largest is given. Vzz runs from +7.20 to +7.44 at Au2 and from +0.55 to +0.58 at Cu. An NQR line leaves out the hyperfine field of that order, which would split it.", "Where the asymmetry is near 1, Vzz's sign and axis say little.", "The remaining notes are on the crystal's structure and ground state.", "The magnetic order is undecided, since the lowest states are too close to rank with confidence. Only some starts reach its moments, and DFT often gives such a metal moments that the real one lacks, so this one's may not be real."]}, "run_times": {"this_property": ["r²SCAN single point with electric field gradients, 2 runs (38 atoms, spin-polarised, 800 eV cutoff): 9.8 min (100 k-points) and 15 min (180 k-points) on 32 vCPUs (Intel Xeon).", "r²SCAN single point (38 atoms, 160 k-points, spin-polarised): 29 min on 16 vCPUs (Intel Xeon).", "Together these used 21 vCPU-hours."]}}